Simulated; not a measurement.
{"formula": "BaAuSb", "space_group": "P6_3/mmc", "property": "phonon-limited electrical resistivity", "method": {"name": "An attempt at harmonic phonons and their coupling to the electrons by linear response in PBEsol, with spin–orbit coupling, and then at the Boltzmann equation, whose result our own script scales to the converged plasma energy", "program": "dft"}, "notes": ["The second relaxation and the linear response have no dispersion forces.", "The second relaxation has no spin–orbit coupling.", "It's in PBEsol since we don't run r²SCAN's linear response with spin–orbit coupling."], "caution": "Some of these results are doubtful; see the notes after them.", "values": {"resistivity_300K_microohm_cm": null}, "structure": {"cell": {"a": 4.779, "c": 9.3}, "sites": [["Ba", "2a", 0, 0, 0], ["Au", "2c", "1/3", "2/3", 0.25], ["Sb", "2d", "1/3", "2/3", 0.75]], "relaxed_in": "r²SCAN+rVV10", "starting_structure": "a measured one from the Crystallography Open Database"}, "ground_state": {"method": "r²SCAN+rVV10", "program": "dft", "energy_above_hull_meV_per_atom": 0, "magnetic_order": "none"}, "notes_on_the_results": {"notes": ["No value is given. It is a semimetal or a poor metal, with a plasma energy of 1.0 eV in PBEsol, whose few carriers depend too much on the functional and the mesh.", "The run's numbers follow all the same. They may be far off.", "The DFT code relaxed the crystal again in PBEsol, where its volume is 2.1% smaller. Linear response gave its harmonic phonons and their coupling to the electrons, with spin–orbit coupling, on a mesh that stands for a supercell 14 Å wide. The electrons' smearing of 0.4 eV, with which the phonons were calculated, can hide a weak charge-density wave. For the sums over the Fermi surface, the phonons and their coupling were interpolated onto a much denser mesh.", "By the Boltzmann equation, phonons give a perfect crystal 79.3 μΩ cm at 300 K, as the inverse of its mean conductivity. It is 55.8 in the plane of a and b, and 511 along c.", "Carriers, in PBEsol: a plasma energy of 1.04 eV, 0.08 states per eV per atom at the Fermi level, and a root mean square speed of 0.41 × 10⁶ m/s. The plasma energy is a root mean square over directions. It is 1.24 in the plane of a and b, and 0.412 along c.", "Scattering: λ = 0.09, and λ_tr = 0.10 with each collision counted by how much it turns the current. Half of λ_tr comes from phonons under 8.8 meV. The lifetime, by Drude's formula, is 57.3 fs.", "In μΩ cm, the resistivity is 1207 λ_tr over the square of the plasma energy in eV, times 0.99 for how fully 300 K excites the phonons, and times 0.71 for the rest: the current favours the states that scatter least, and the bands change within kT of the Fermi level. With only the temperature and the phonons' excitation changed, as in Ziman's formula, it rises by 0.342% per K at 300 K, and falls to 17.1 μΩ cm at 77 K, where that formula errs high. Half of the resistivity at 77 K comes from phonons under 8.0 meV.", "The mean free path, weighted by the current, is 42.4 nm. A square wire 8 nm wide along the best of three directions at right angles would have 217 μΩ cm, if its walls scatter every electron diffusely. Wires in other directions may differ: in our two tests on cubic metals, they gave up to 7% more in NiAl, and about twice as much in ReO₃.", "By Drude's formula, the resistivity is scaled from the plasma energy on the Fermi surface's mesh to the converged one. The mean free path isn't scaled, and its change with the mesh isn't given. With an eighth of the points on the mesh for the Fermi surface, the resistivity comes out 7% lower, and changes by up to 7% along single directions, and the wire's differs by 1%. That is usually mostly the coarser mesh's own error, and no error bar. The full mesh's density of states is within 3% of the converged one. The phonons' own mesh wasn't refined. At q = (0.5, 0, 0) and q = (0.5, 0, 0.5) in the reciprocal axes of the cell that is given, where a distortion would double the primitive cell, the phonons are merely interpolated, so an instability there could be missed.", "The remaining notes are on the crystal's structure and ground state.", "Learned potentials relaxed some other structures of this formula and put them higher, and DFT didn't calculate them, so one may still be lower."], "on_the_method": {"known_error": "In our tests on 16 heavy metals it gave 0.6 to 1.3 times the measured resistivities, and typically 0.85 times. Those runs had passed the checks that this one failed."}}, "run_times": {"this_property": ["PBEsol single point, 2 runs (6 atoms): 3 s (75 k-points) and 36 s (726 k-points) on 4 vCPUs.", "PBEsol relaxation, 2 runs (6 atoms): 11 s (256 k-points, 3 steps) and 12 s (144 k-points, 5 steps) on 4 vCPUs (AMD EPYC).", "PBEsol+SOC DFPT electron–phonon coupling with its ground state, Boltzmann resistivity and Eliashberg equations (6 atoms, 144 k-points, 18-point q-mesh, 3,888-point fine k- and q-mesh): 99 min on 60 vCPUs (Intel Xeon).", "Together these used 99 vCPU-hours."]}}